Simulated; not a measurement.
{"formula": "Rb2Ga3", "space_group": "I4/mmm", "property": "spin–orbit splittings at the band edges", "method": {"name": "r²SCAN with spin–orbit coupling", "program": "dft", "known_error": "In our tests on 11 semiconductors with no atom heavier than tellurium, r²SCAN's split-off energies were typically 5% under the measured ones (in Carrier and Wei, arXiv:cond-mat/0403409), while its gaps are usually too narrow, and its spin splittings have had only one test against measurement (Sakano et al., arXiv:1205.3005)."}, "notes": ["The bands, and so the gap, were made self-consistent with spin–orbit coupling, with no atom moved.", "The crystal has an inversion, which with time reversal keeps every level twofold, so no band's spins are split.", "Coordinates of k are in the reciprocal axes of the conventional cell."], "caution": "The crystal's structure or ground state is in some doubt; see the notes after the results.", "values": {"r²SCAN_gap_without_the_coupling_eV": 0.34, "r²SCAN_gap_with_the_coupling_eV": 0.34, "valence_top_at": "zone-boundary point k = (0.5, 0.5, 0)", "conduction_bottom_at": "near k = (0.57, 0.43, 0)", "valence_spin_splitting_meV": 0, "valence_spin_splitting_coefficient_α_eV_Å": 0, "conduction_spin_splitting_meV": 0, "conduction_spin_splitting_coefficient_α_eV_Å": 0}, "structure": {"cell": {"a": 6.167, "c": 15.518}, "sites": [["Rb", "4d", 0, 0.5, 0.25], ["Rb", "4e", 0, 0, 0.3901], ["Ga", "4e", 0, 0, 0.1311], ["Ga", "8i", 0.2931, 0, 0]], "relaxed_in": "r²SCAN", "starting_structure": "a calculated one, made by putting other elements into a structure from the Materials Project or the Crystallography Open Database and relaxing it with the learned potential PET-OMat"}, "ground_state": {"method": "r²SCAN", "program": "dft", "energy_above_hull_meV_per_atom": 0, "magnetic_order": "none"}, "notes_on_the_results": {"notes": ["Without the coupling, neither edge is a threefold level that lies clear of the other bands, so no split-off energy is given.", "The remaining notes are on the crystal's structure and ground state.", "In r²SCAN, a gap as narrow as this crystal's is often half the real one, or less."]}, "run_times": {"this_property": ["r²SCAN+SOC single point with band energies (10 atoms, 75 k-points, with a search for the band edges over many further k-points): 11 s on 16 vCPUs (Intel Xeon)."]}}